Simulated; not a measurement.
{"molecule": "AsO2Cl", "what": "The cross section and rate for the ionisation of chlorodioxoarsenic by electrons, with its polarisability, in the gas", "formula": "AsClO2", "about": "Each species is calculated as one molecule in vacuum, in its lowest form found. Molecules are chosen to fill series, and some have never been made.", "series": ["The ions of MO2Cl, in the gas", "The ions of AsO2X, in the gas", "The ions of AsOₙCl, in the gas"], "method": {"structure": "The lowest form found of the neutral, a singlet, from starts that the learned potential OrbMol-v2 proposed. It was relaxed in ωB97X-D3(BJ), in PySCF.", "cross_section": "The binary-encounter-Bethe (BEB) model of Kim and Rudd (Phys. Rev. A 50, 3954), a formula with no fitted constant, on the binding and kinetic energies of Hartree–Fock orbitals from PySCF 2.15.1. Those are in def2-TZVP. The level with the largest share (58%) of the orbital that ωB97X-D3(BJ)'s ion lacks is moved to ωB97M-V's vertical ionisation energy, as is any that lies above that, and the others keep Hartree–Fock's energies, which are often too deep. The rates depend strongly on those levels, so they're rougher than the peak. It's the total over all the ions that a collision gives, but leaves out excitation followed by autoionisation. Orbitals of like energies are listed together. Atoms beyond Ne have that basis uncontracted, and SBKJC core potentials, after Huo and Kim (Chem. Phys. Lett. 319, 576). Ionisation from those cores is left out.", "on_G₀W₀'s_levels": "The same sum, on ωB97X-D3(BJ)'s orbitals in that basis, with their binding energies from PySCF's G₀W₀ (density-fitted, by analytic continuation), and with no level moved. Each estimates a band of the photoelectron spectrum, without spin–orbit coupling, though beyond about 20 eV a real band often breaks up into satellites. Levels that DFT puts deeper than 40 eV only keep DFT's energies, and are marked so. A level's make-up is Löwdin's, in the free atoms' orbitals.", "dipole_and_polarisability": "ωB97M-V without its VV10 term, in PySCF, with all electrons in x2c-TZVPPall and diffuse functions. The polarisability is the electronic part alone, from the dipole in small static fields."}, "checks_against_measurements": ["On 13 measured peak cross sections of main-group molecules (etchants, CO2 and halides of Si, Ga, Ge and Sn), BEB on Hartree–Fock's levels is off by a mean of 1.54 Å² (20.6%), and it misses the limits that were set beforehand (20% in values, 50% in their differences, and 85% of those with the right sign). Its mean signed error is -9.8%, and its largest is 3.71 Å². Its differences between related molecules are 38% off, and 10 of the 11 that are clearly not zero have the right sign. On those 13, BEB on G₀W₀'s levels is off by 22.7%, and misses the limits too. On 7 more (alcohols, oxides of nitrogen and C2H2), which are too few to judge, the two are off by 12.5% and 20.6%, or 16.1% and 19.5% with a rough value for SiMe4.", "The rates, and the cross sections away from the peak, aren't checked.", "On 240 measured photoelectron bands up to 20 eV, of 50 small closed-shell molecules with no metal (matched in order), G₀W₀ is off by a mean of 0.24 eV (1.6%) and at most 1.0 eV, which passes the limit of 3% that was set beforehand. On 58 measured first bands of closed shells, many with heavy atoms, G₀W₀ is off by a mean of 0.15 eV (1.3%) and at most 0.5 eV, which passes the limit of 3% that was set beforehand. Radicals' aren't checked.", "On 16 measured polarisabilities (of hydrides, halides, three metallocenes and OsO4), ωB97M-V is off by a mean of 0.31 Å³ (3.6%), which passes the limit of 6% that was set beforehand, as do its trends. It had no case like this one, so this counts as unchecked."], "vertical_ionisation_energy_eV": {"ωB97M-V": 12.08, "PBE0-D3(BJ)": 11.89, "r²SCAN-D4": 11.64, "B2GP-PLYP-D3(BJ)": 12.21, "CCSD(T)": 12.17}, "Hartree–Fock_orbitals_[binding_eV,kinetic_eV,electrons]": [[13.7, 57.4, 2], [13.8, 50.0, 2, "moved to the ionisation energy"], [14.1, 51.6, 2], [14.3, 32.1, 2], [14.6, 42.8, 2], [16.2, 35.6, 2], [16.5, 49.2, 2], [17.3, 39.6, 2], [21.4, 38.4, 2], [31.8, 17.0, 2], [35.8, 74.3, 2], [37.2, 62.1, 2], [560.7, 794.7, 4]], "BEB_cross_section_Å²": {"15 eV": 0.338, "20 eV": 1.9, "30 eV": 4.54, "50 eV": 7.03, "70 eV": 7.82, "100 eV": 7.9, "200 eV": 6.59, "500 eV": 4.01, "1000 eV": 2.46}, "its_peak": {"eV": 87, "Å²": 7.95}, "BEB_rate_coefficient_for_Maxwellian_electrons_m³_per_s": {"kT = 2 eV": {"value": 5.4e-17, "with_the_methods'_highest_and_lowest_ionisation_energies": [5.3e-17, 6.2e-17]}, "kT = 3 eV": {"value": 7e-16, "with_the_methods'_highest_and_lowest_ionisation_energies": [6.9e-16, 7.5e-16]}, "kT = 5 eV": {"value": 6.5e-15, "with_the_methods'_highest_and_lowest_ionisation_energies": [6.4e-15, 6.7e-15]}, "kT = 10 eV": {"value": 4.3e-14, "with_the_methods'_highest_and_lowest_ionisation_energies": [4.3e-14, 4.4e-14]}}, "on_G₀W₀'s_levels": {"G₀W₀_levels_[binding_eV,kinetic_eV,electrons,make-up]": [[12.3, 59.6, 4, "92% O 2p"], [12.7, 53.9, 2, "76% O 2p, 21% Cl 3p"], [13.3, 33.6, 2, "70% Cl 3p, 27% O 2p"], [13.6, 36.6, 2, "67% Cl 3p, 31% O 2p"], [15.0, 32.8, 2, "40% O 2p, 34% As 4p"], [15.1, 51.1, 2, "63% O 2p"], [15.9, 39.6, 2, "42% O 2p, 29% Cl 3p"], [19.4, 39.7, 2, "25% As 4s, 22% O 2p"], [27.2, 18.8, 2, "79% Cl 3s"], [30.2, 75.3, 2, "75% O 2s, 22% As 4p"], [31.6, 58.3, 2, "63% O 2s, 26% As 4s"], [524.1, 793.9, 4, "100% O 1s", "DFT's"]], "BEB_cross_section_Å²": {"15 eV": 0.618, "20 eV": 2.58, "30 eV": 5.5, "50 eV": 8.22, "70 eV": 8.99, "100 eV": 8.98, "200 eV": 7.38, "500 eV": 4.45, "1000 eV": 2.72}, "its_peak": {"eV": 83, "Å²": 9.08}, "BEB_rate_coefficient_for_Maxwellian_electrons_m³_per_s": {"kT = 2 eV": 8.5e-17, "kT = 3 eV": 1e-15, "kT = 5 eV": 8.6e-15, "kT = 10 eV": 5.3e-14}, "agreement": "Its first level, at 12.23 eV, is 1% above ωB97M-V's vertical ionisation energy. Its peak is 14% above that on Hartree–Fock's levels, and its rate at kT = 3 eV is 45% above theirs."}, "in_ωB97M-V": {"dipole_moment_D": 1.98, "mean_polarisability_Å³": 7.22}, "atoms_in_ωB97X-D3(BJ)_Å": "As 0.000 0.000 0.000; O -0.362 -1.510 -0.368; O -0.499 1.431 -0.497; Cl 1.486 0.138 1.486", "run_times": ["ωB97X-D3(BJ) relaxations of a neutral species, with its vibrations, and its single points in four functionals and with spin–orbit coupling, and its ions at that structure, its Hartree–Fock orbitals and its dipole in small fields, in PySCF (4 atoms): 281 s on 4 vCPUs (AMD EPYC).", "ωB97X-D3(BJ) single points of a neutral and its cation, with the neutral's Hartree–Fock orbitals and G0W0 levels, in PySCF (4 atoms): 38 s on 4 vCPUs (AMD EPYC)."]}